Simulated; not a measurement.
{"material": "AlN with Sc on 41.7% of the cation sites, with the dopants filling adjacent basal planes in turn, stress-free", "series": ["AlN with 20 Sc on cation sites, in a cell of 48 formula units, stress-free: the dopants' arrangement changes", "AlN with n Sc on cation sites, in a cell of 48 formula units, with the dopants filling adjacent basal planes in turn, stress-free: the number n changes"], "method": "Plane-wave PAW DFT in our DFT code, with static nuclei, in a neutral periodic cell of 48 formula units, Al28Sc20N48. Structures were searched with the learned potential PET-MAD, which also proposed the steps, and relaxed on r²SCAN+rVV10's forces at the k-point (¼, ¼, ¼). Values in r²SCAN, PBEsol and LDA are each relaxed again in that functional, on its own lattice, and HSE06's are single points on the r²SCAN+rVV10 structures. Energies, gaps and charges are taken on four k-points that include Γ, after a search for lower electronic states, which also tries spin in the main method, and in the others if the gap is narrow. A gap is between the last filled and the first empty level there, a defect's included. The smooth cutoff is centred at 570 eV, or 510 eV in HSE06. The cell's size and c/a are free, and it keeps its hexagonal shape. Coordinations are Hoppe's effective ones, with their weighted bond lengths. The dopants' and vacancies' sites aren't searched again in the reversed state, so it can differ in energy. Uniform reversal is a climbing elastic band on which the columns of atoms along c are held in step. The atoms are otherwise free. A barrier is its top over the starting state. That top wasn't tested for a second unstable direction, so a lower way may lie beside it. The polarisation is half the charge that a reversal moves along c, by Berry phases. Those phases, and the images' and the reversed state's energies, are at (¼, ¼, ¼). The steepest slope is the field along c at which the band's own path would run downhill throughout. Nothing is relaxed in a field, so it only estimates the intrinsic coercive field. Real films switch by nuclei and moving walls, at lower fields. The free path holds no atoms, and its barrier depends on the cell's size. It was searched with PET-MAD, on which its way between the saddles rests. The other methods have only the saddle that is highest in the main one.", "known_errors": ["The checks against measurements give mean differences, for r²SCAN+rVV10 unless another method is named. Our marks were set beforehand. A value's is in brackets, and changes between compositions or stresses have to be within 50% of their size, with 80% going the right way.", "The polarisation, against the remanent one of AlScN, AlBN, AlYN, AlGdN, GaScN and ZnMgO films: 7% off on 15 values (mark 10%); the changes are 37% off; 6 of 6 go the right way. This met our marks.", "The steepest slope of a uniform reversal's energy against its polarisation, in stress-free cells, against alloy films' coercive fields: 4.0 times as large on 9 values (mark 50%). This missed our marks. In clamped AlScN it's 6 times. Films switch by nuclei and moving walls.", "That slope's relative changes, against those of coercive fields: the changes are 39% off; 12 of 14 go the right way. This met our marks.", "Barriers have no measured values. Other dopants weren't checked, nor the effects of vacancies.", "VASP's r²SCAN+rVV10 differs by 1% on 6 barriers (of 228 meV per formula unit on average).", "In undoped crystals, on 24 barriers (of 409 meV per formula unit on average), the differences from the RPA are 3% for r²SCAN+rVV10, 4% for r²SCAN, 8% for PBEsol, 4% for LDA and 2% for HSE06.", "The free path is searched twice, the second time harder, and the lower sound one is kept. ", "Our DFT code warns that the Berry phases' mesh is coarse, but 2×2×4 k-points changed 7 polarisations by 0.2% at most.", "Another quasi-random arrangement of the dopants changed 12 uniform barriers by 4% on average, and 19 meV per formula unit at most."], "starting_state": {"r²SCAN+rVV10": {"a_A": 3.269, "c_A": 5.163, "c_over_a": 1.579, "mean_u": 0.3856, "least_and_most_buckling_of_a_column_A": [0.55, 0.68], "volume_per_cation_site_A3": 23.89, "by_element": {"Sc": {"coordination": 3.9, "bond_A": 2.046, "bader_charge_e": 1.85}, "Al": {"coordination": 4.0, "bond_A": 1.93, "bader_charge_e": 2.49}, "N": {"coordination": 3.9, "bond_A": 1.971, "bader_charge_e": -2.22}}}, "gap_eV": {"r²SCAN+rVV10": 3.65, "HSE06": 4.54}}, "uniform_reversal": {"by the layered hexagonal structure": {"motion": "Each buckled layer flattens, and buckles the other way.", "barrier_meV_per_formula_unit": {"r²SCAN+rVV10": 52.2, "r²SCAN": 59.4, "HSE06": 52.8}, "polarisation_uC_per_cm2": {"r²SCAN+rVV10": 115.1, "r²SCAN": 115.2, "PBEsol": 113.2, "LDA": 114.6}, "steepest_slope_as_a_field_there_and_back_MV_per_cm": {"r²SCAN+rVV10": [11.4, 11.0], "r²SCAN": [12.2, 12.2], "PBEsol": [8.6, 8.6], "LDA": [8.3, 9.6]}, "reversed_state's_energy_meV_per_formula_unit": {"r²SCAN+rVV10": -8.1, "r²SCAN": -8.0, "PBEsol": -6.7, "LDA": -7.2}, "r²SCAN+rVV10": {"anions'_mean_travel_against_the_cations_A": 1.173, "effective_charge_of_an_anion_over_that_travel_e": -2.92, "images": {"charge_switched_uC_per_cm2": [0.0, 7.7, 17.8, 31.9, 50.3, 78.3, 110.6, 147.1, 175.4, 195.5, 211.0, 222.1, 230.2], "energy_meV_per_formula_unit": [0.0, 8.2, 25.3, 43.7, 52.0, 37.8, 7.6, 32.9, 49.2, 38.5, 17.4, -0.6, -8.1], "largest_force_left_eV_per_A": 0.04}}, "top": {"r²SCAN+rVV10": {"a_A": 3.407, "c_A": 4.598, "c_over_a": 1.349, "mean_u": 0.44, "least_and_most_buckling_of_a_column_A": [0.26, 0.31], "volume_per_cation_site_A3": 23.11, "by_element": {"Sc": {"coordination": 4.0, "bond_A": 2.05, "bader_charge_e": 1.87}, "Al": {"coordination": 4.1, "bond_A": 1.958, "bader_charge_e": 2.5}, "N": {"coordination": 4.0, "bond_A": 1.99, "bader_charge_e": -2.23}}}, "gap_eV": {"r²SCAN+rVV10": 2.88, "HSE06": 3.69}}}}, "lowest_free_path_found": {"search": "PET-MAD relaxed 10 paths, towards 1 reversed state. The one that was kept, by its r²SCAN+rVV10 top, began as the route by the layered hexagonal structure, taken as a moving front. It has 2 high summits in PET-MAD, of which r²SCAN+rVV10 refined 1.", "barrier_meV_per_formula_unit": {"r²SCAN+rVV10": 47.2, "r²SCAN": 54.0, "PBEsol": 31.8, "LDA": 27.1, "HSE06": 47.9}, "note": "Its columns are in step at its top, as at a saddle of uniform reversal, though a single atom can lead the motion there. That top is lower than the bands above found.", "r²SCAN+rVV10": {"barrier_eV_per_cell": 2.27, "columns_at_the_top": {"under a fifth of the way": 4, "on their way": 20, "over four fifths of the way": 0}}, "top": {"r²SCAN+rVV10": {"a_A": 3.4, "c_A": 4.624, "c_over_a": 1.36, "mean_u": 0.4373, "least_and_most_buckling_of_a_column_A": [0.25, 0.41], "volume_per_cation_site_A3": 23.15, "by_element": {"Sc": {"coordination": 4.0, "bond_A": 2.05, "bader_charge_e": 1.87}, "Al": {"coordination": 4.1, "bond_A": 1.955, "bader_charge_e": 2.5}, "N": {"coordination": 4.0, "bond_A": 1.988, "bader_charge_e": -2.23}}}, "gap_eV": {"r²SCAN+rVV10": 2.9, "HSE06": 3.71}}}, "changes": {"from": "AlN with Sc on 41.7% of the cation sites, stress-free", "the barrier to uniform reversal by the layered hexagonal structure, in meV per formula unit": {"r²SCAN+rVV10": 7.5, "r²SCAN": 5.7, "HSE06": 8.9, "methods_agree_on_the_sign": "yes", "note": "In the other case the band may not take the lowest way."}, "the barrier on the lowest free path found, in meV per formula unit": {"r²SCAN+rVV10": 9.5, "PBEsol": 17.2, "LDA": 19.0, "HSE06": 10.8, "methods_agree_on_the_sign": "yes among these, but there is no value in r²SCAN", "note": "The other case's record lists a doubt on this."}, "the polarisation that reverses by the layered hexagonal structure, in μC/cm²": {"r²SCAN+rVV10": 12.6, "r²SCAN": 10.5, "PBEsol": 14.7, "LDA": 19.2, "methods_agree_on_the_sign": "yes"}}, "r²SCAN+rVV10_structure_at_the_top_by_the_layered_hexagonal_structure": {"cell_A": [[10.222, 0.0, 0.0], [0.0, 11.803, 0.0], [0.0, 0.0, 9.196]], "fractional_positions": {"Sc": "0.9959 0.9974 0.9731; 0.1654 0.2493 0.9696; 0.9968 0.1633 0.2457; 0.1656 0.4193 0.2394; 0.9976 0.5058 0.9750; 0.1637 0.7472 0.9731; 0.1667 0.9143 0.2377; 0.3396 0.9992 0.9757; 0.5009 0.2533 0.9743; 0.3364 0.1682 0.2431; 0.3370 0.4978 0.9750; 0.4999 0.7542 0.9724; 0.3343 0.6666 0.2415; 0.6678 0.9940 0.9816; 0.8332 0.2500 0.9686; 0.6660 0.1638 0.2396; 0.8293 0.4196 0.2424; 0.6619 0.4997 0.9745; 0.8375 0.7519 0.9810; 0.6663 0.6701 0.2398", "Al": "0.0020 0.9976 0.4990; 0.1669 0.2513 0.5012; 0.9999 0.1648 0.7271; 0.1653 0.4186 0.7334; 0.9993 0.6708 0.2551; 0.9999 0.4996 0.4975; 0.1687 0.7513 0.4990; 0.9983 0.6680 0.7173; 0.1686 0.9171 0.7356; 0.5000 0.4170 0.2541; 0.3323 0.9996 0.4968; 0.5017 0.2491 0.4983; 0.3347 0.1661 0.7302; 0.4999 0.4168 0.7175; 0.5042 0.9151 0.2551; 0.3314 0.5003 0.4978; 0.5003 0.7484 0.4997; 0.3337 0.6663 0.7317; 0.5019 0.9176 0.7174; 0.6685 0.0002 0.4931; 0.8309 0.2505 0.5022; 0.6653 0.1631 0.7340; 0.8324 0.4186 0.7306; 0.8336 0.9125 0.2548; 0.6663 0.5024 0.4983; 0.8321 0.7495 0.4940; 0.6684 0.6677 0.7344; 0.8320 0.9151 0.7188", "N": "0.9861 0.9918 0.2102; 0.1645 0.2486 0.2046; 0.9994 0.1666 0.4779; 0.1656 0.4164 0.4697; 0.0026 0.9978 0.7043; 0.1673 0.2514 0.7074; 0.9991 0.1642 0.9364; 0.1647 0.4190 0.9439; 0.9960 0.5165 0.2119; 0.1553 0.7427 0.2098; 0.0015 0.6672 0.4759; 0.1676 0.9165 0.4671; 0.9995 0.4992 0.7029; 0.1692 0.7520 0.7043; 0.9981 0.6690 0.9284; 0.1686 0.9167 0.9467; 0.3506 0.9947 0.2124; 0.5021 0.2630 0.2116; 0.3330 0.1675 0.4733; 0.4998 0.4168 0.4767; 0.3319 0.0004 0.7029; 0.5016 0.2475 0.7033; 0.3350 0.1669 0.9407; 0.4999 0.4164 0.9273; 0.3460 0.4937 0.2119; 0.4992 0.7628 0.2089; 0.3337 0.6668 0.4713; 0.5000 0.9155 0.4757; 0.3303 0.5007 0.7029; 0.5009 0.7478 0.7049; 0.3339 0.6658 0.9423; 0.5027 0.9178 0.9289; 0.6691 0.9834 0.2210; 0.8325 0.2506 0.2036; 0.6675 0.1671 0.4684; 0.8321 0.4166 0.4730; 0.6680 0.0010 0.6978; 0.8307 0.2499 0.7080; 0.6654 0.1623 0.9454; 0.8317 0.4188 0.9408; 0.6516 0.4971 0.2113; 0.8460 0.7553 0.2203; 0.6654 0.6670 0.4678; 0.8353 0.9162 0.4738; 0.6677 0.5028 0.7035; 0.8306 0.7491 0.6985; 0.6685 0.6686 0.9463; 0.8318 0.9146 0.9315"}}, "run_times": ["one route's r²SCAN+rVV10 relaxations and elastic bands in our DFT code, with starts and steps from PET-MAD (96 atoms): 1,967 s on 8 vCPUs (Intel Xeon).", "a search for paths with PET-MAD, and its r²SCAN+rVV10 saddles in our DFT code, 2 runs (96 atoms): 2,231 to 5,275 s each on 16 vCPUs (AMD EPYC).", "r²SCAN+rVV10 single points in our DFT code, with a search for lower electronic states and Bader charges (96 atoms): 324 s on 16 vCPUs (AMD EPYC).", "the phases, bands and saddle relaxed again in r²SCAN, in our DFT code, with steps from PET-MAD (96 atoms): 386 s on 8 vCPUs (AMD EPYC).", "r²SCAN single points in our DFT code, with a search for lower electronic states (96 atoms): 394 s on 16 vCPUs (AMD EPYC 9755).", "the phases, bands and saddle relaxed again in PBEsol, in our DFT code, with steps from PET-MAD (96 atoms): 412 s on 8 vCPUs (Intel Xeon).", "PBEsol single points in our DFT code, with a search for lower electronic states (96 atoms): 96 s on 16 vCPUs (AMD EPYC).", "the phases, bands and saddle relaxed again in LDA, in our DFT code, with steps from PET-MAD (96 atoms): 666 s on 8 vCPUs (Intel Xeon).", "LDA single points in our DFT code, with a search for lower electronic states (96 atoms): 37 s on 16 vCPUs (AMD EPYC).", "HSE06 single points in our DFT code, with a search for lower electronic states (96 atoms): 886 s on 16 vCPUs (AMD EPYC).", "r²SCAN+rVV10 single points in our DFT code, with a search for lower electronic states and Berry phases (96 atoms): 334 s on 16 vCPUs (Intel Xeon 6975P-C).", "r²SCAN single points in our DFT code, with a search for lower electronic states and Berry phases (96 atoms): 194 s on 16 vCPUs (AMD EPYC).", "PBEsol single points in our DFT code, with a search for lower electronic states and Berry phases (96 atoms): 51 s on 16 vCPUs (AMD EPYC).", "LDA single points in our DFT code, with a search for lower electronic states and Berry phases (96 atoms): 175 s on 16 vCPUs (Intel Xeon)."]}